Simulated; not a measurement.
{"formula": "Ti2BiS", "space_group": "R-3m", "property": "optical response and colour of a metal", "method": {"name": "r²SCAN", "program": "dft", "known_error": "In our tests on 21 metals, its reflectance near 633 nm missed the measured one by 4 percentage points in the median, but by 19 to 28 in copper, TiN and AuAl₂, and in an earlier test by 38 in VN."}, "notes": ["The spectrum is that of independent particles, without local fields or spin–orbit coupling. The free electrons' damping isn't calculated, but taken as 0.1 eV. The transitions between bands are smeared by 0.1 eV, and their lifetimes, which would smooth peaks and dips, are left out.", "A reflectance is a flat surface's at normal incidence, and the colour is that of its mirror reflection in daylight. They and ε are means over polarisations. The film is free-standing and has that mean ε, and the sunlight is AM1.5G. The sphere is far smaller than the wavelength, and a value for a range is a mean over photon energy. The dip is the lowest clear local minimum from 390 to 750 nm, and its place is only rough.", "The lowest plasmon is taken as the first energy at which ε₁ rises through zero with an ε₂ under 2, or under 5 if that zero is sharp. The strongest peak of energy loss can lie far higher. Over 8 eV ε₁ often grazes zero, so the plasmon can be many eV wide, and another zero could have counted. Its energy hasn't been tested against measurement."], "structure": {"cell": {"a": 3.654, "c": 19.441}, "sites": [["Ti", "6c", 0, 0, 0.2256], ["Bi", "3a", 0, 0, 0], ["S", "3b", 0, 0, 0.5]], "relaxed_in": "r²SCAN", "starting_structure": "a calculated one from the Alexandria database"}, "values": {"unscreened_plasma_energy_of_free_electrons_eV": 3.53, "least_unscreened_plasma_energy_over_polarisations_eV": 2.72, "polarisation_of_plasmon_and_onset": "across c", "lowest_plasmon_eV": 18.84, "interband_onset_eV": null, "reflectance_percent": {"450 nm": 53, "550 nm": 51, "633 nm": 56, "650 nm": 57}, "permittivity_at_633_nm": {"ε1": -2.4, "ε2": 19}, "dip_in_reflectance": {"wavelength_nm": 520, "reflectance_percent": 49}, "interband_ε2": {"0.5 eV": 45, "0.75 eV": 40, "1 eV": 44, "1.25 eV": 38, "1.5 eV": 28, "2 eV": 18, "3 eV": 15, "5 eV": 7.5}, "plasmonic_quality_−ε1/ε2_at_633_nm": 0.12, "colour_CIELAB": {"L*": 77, "a*": 4, "b*": -2, "C*": 4}, "sunlight_absorbed_by_an_opaque_piece_percent": 42, "daylight_through_a_10_nm_film_percent": 25, "width_of_hyperbolic_range_eV": 0.0, "absorption_of_a_small_sphere_in_water_um2_per_um3": {"400 to 700 nm": 14, "700 to 1350 nm": 4.4}, "mean_interband_ε2_from_800_to_2500_nm": 39}, "ground_state": {"method": "r²SCAN", "program": "dft", "energy_above_hull_meV_per_atom": 97, "magnetic_order": "none"}, "notes_on_the_results": {"notes": ["The free electrons' plasma energy is 3.53 eV (3.9 across c and 2.7 along c). The plasmon is given for light polarised across c, where the crystal conducts best. That polarisation's ε₁ first rises through zero at 0.69 eV, but with an ε₂ of 39 that is too damped to count as a plasmon. The lowest zero that is sharp, or has little loss, is the plasmon at 18.84 eV.", "Up to 8 eV, the mean ε₂ of the transitions between bands has a local peak of 47 at 1.1 eV. For light polarised across c, the ε₂ of the transitions between bands is already over 1 at 0.3 eV, the lowest energy that is looked at, so no onset is given. A clear window, in which it stays under 1 just above the plasmon, is looked for only where the plasmon lies under 5 eV.", "At 633 nm, depending on the polarisation, it reflects 54% across c and 59% along c, a contrast of 5 points.", "The absorption of a small sphere of it in water has no strong, clear peak between 0.5 and 5 eV, but rises to 76 μm² per μm³ by 5 eV. The sphere's plasmon needs ε₁ near −3.5 and a small ε₂.", "From 2.55 eV to 3.78 eV, ε₁ is negative for one polarisation and positive for another, and that is the widest of several such stretches. But to count as hyperbolic it has to be larger in size than ε₂ in both, and no such range is 0.05 eV wide. Within that stretch it comes nearest at 3.11 eV, where ε is −4.6 + 14i across c and 4.6 + 14i along c."]}, "run_times": {"this_property": ["r²SCAN single point with independent-particle optics (4 atoms, 864 k-points, 56 bands, k·p interpolation between the k-points): 42 s on 4 vCPUs (Intel Xeon)."]}}